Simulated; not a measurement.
{"formula": "Na4Sr3P4", "space_group": "Immm", "property": "spin–orbit splittings at the band edges", "method": {"name": "r²SCAN with spin–orbit coupling", "program": "dft", "known_error": "In our tests on 11 semiconductors with no atom heavier than tellurium, r²SCAN's split-off energies were typically 5% under the measured ones (in Carrier and Wei, arXiv:cond-mat/0403409), while its gaps are usually too narrow, and its spin splittings have had only one test against measurement (Sakano et al., arXiv:1205.3005)."}, "notes": ["The bands, and so the gap, were made self-consistent with spin–orbit coupling, with no atom moved.", "The crystal has an inversion, which with time reversal keeps every level twofold, so no band's spins are split.", "Coordinates of k are in the reciprocal axes of the conventional cell."], "caution": "The crystal's structure or ground state is in some doubt; see the notes after the results.", "structure": {"cell": {"a": 4.661, "b": 7.434, "c": 15.253}, "sites": [["Na", "8l", 0, 0.2986, 0.3246], ["Sr", "2a", 0, 0, 0], ["Sr", "4j", 0.5, 0, 0.3759], ["P", "4h", 0, 0.1547, 0.5], ["P", "4i", 0, 0, 0.2074]], "relaxed_in": "r²SCAN", "starting_structure": "a calculated one from the Open Quantum Materials Database"}, "values": {"r²SCAN_gap_without_the_coupling_eV": 0.47, "r²SCAN_gap_with_the_coupling_eV": 0.47, "valence_top_at": "zone-boundary point k = (0, 0, 1)", "conduction_bottom_at": "near k = (0, 0.5, 0)", "valence_spin_splitting_meV": 0, "valence_spin_splitting_coefficient_α_eV_Å": 0, "conduction_spin_splitting_meV": 0, "conduction_spin_splitting_coefficient_α_eV_Å": 0}, "ground_state": {"method": "r²SCAN", "program": "dft", "energy_above_hull_meV_per_atom": 67, "magnetic_order": "none"}, "notes_on_the_results": {"notes": ["Without the coupling, neither edge is a threefold level that lies clear of the other bands, so no split-off energy is given.", "The remaining notes are on the crystal's structure and ground state.", "In r²SCAN, a gap as narrow as this crystal's is often half the real one, or less."]}, "run_times": {"this_property": ["r²SCAN+SOC single point with band energies (11 atoms, 72 k-points, with a search for the band edges over many further k-points): 9 s on 16 vCPUs (Intel Xeon)."]}}